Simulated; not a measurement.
{"series": "A free film of HfO2 with faces that come from the fluorite cube's {100}, 8 layers of cations thick, at its crystal's own lattice, with 2 × (O replaced by 2 F) on each face of the cell", "what_changes": "the phase and its face", "about": "These values are gathered from the members' own records, and the series may have further members that aren't given here. A pair of members is compared in the methods that have both. The methods disagree on it if two put it in opposite orders, each by more than any stated margin, and it's otherwise too close to tell if one is within that margin. Signs are counted likewise. A percentage is null where the mean size is within the margin. Agreement between methods doesn't show that they're right.", "quantities": [{"quantity": "the mean surface energy of its two faces, against free HF and H2O at 0 K, in J/m²", "methods_and_checks": ["Single points, in VASP unless another code is named, on r²SCAN+rVV10 structures that the learned potential PET-MAD searched, at 0 K with static nuclei. One-shot HSE06 is HSE06's energy and levels on r²SCAN+rVV10's orbitals, without self-consistency. It hasn't been checked against measurements. A search with twice the effort, from another seed, found a lower form, by over 0.02 J/m², in 3 of 34 films with an ending or moved ions that keep their phase. The largest gain was 0.09 J/m², or 8% of their mean surface energy. The records give the forms so found, but a film with no such start may have missed as much."], "members": [{"member": "monoclinic (P2₁/c), (001)", "r²SCAN+rVV10": -0.941, "r²SCAN": -1.093, "PBEsol": -0.896, "LDA": -1.017, "one-shot HSE06": -0.961, "HSE06": -0.964}, {"member": "polar orthorhombic (Pca2₁), (001)", "note": "It has left its phase, as it was cut, and its middle fits the monoclinic (P2₁/c) crystal."}, {"member": "polar orthorhombic (Pca2₁), (010)", "note": "It lies on another cut of the crystal than the one that breaks the fewest bonds, on which it ended higher or left its phase. Like films may lie on either cut, and a difference between them can be mainly due to that. The bare film that its change counts from lies on another cut of the crystal, so that change includes rearranging the film from one cut to the other. The bare film that its change counts from is only metastable, 0.14 J/m² over one that has left the phase, in r²SCAN+rVV10.", "r²SCAN+rVV10": -1.321, "r²SCAN": -1.475, "PBEsol": -1.221, "LDA": -1.383, "one-shot HSE06": -1.317, "HSE06": -1.32}, {"member": "polar orthorhombic (Pca2₁), (100)", "r²SCAN+rVV10": -1.081, "r²SCAN": -1.236, "PBEsol": -1.017, "LDA": -1.148, "one-shot HSE06": -1.077, "HSE06": -1.081}, {"member": "tetragonal (P4₂/nmc), (001)", "note": "A film that we count as having left this phase is 0.46 J/m² lower in r²SCAN+rVV10. Any faces with which it leaves its phase are passed over, so its faces needn't be those that it has at other thicknesses.", "r²SCAN+rVV10": -0.823, "r²SCAN": -0.969, "PBEsol": -0.726, "LDA": -0.95, "one-shot HSE06": -0.763, "HSE06": -0.764}, {"member": "tetragonal (P4₂/nmc), (110)", "note": "A film that we count as having left this phase is 0.37 J/m² lower in r²SCAN+rVV10. Any faces with which it leaves its phase are passed over, so its faces needn't be those that it has at other thicknesses. The bare film that its change counts from is only metastable, 0.70 J/m² over one that has left the phase, in r²SCAN+rVV10.", "r²SCAN+rVV10": -1.432, "r²SCAN": -1.59, "PBEsol": -1.315, "LDA": -1.476, "one-shot HSE06": -1.426, "HSE06": -1.427}], "agreement": {"margin": 0.02, "all methods": {"on_each_member's_sign": {"agree": 5, "disagree": 0}, "on_each_pair's_order": {"agree": 10, "disagree": 0}}, "r²SCAN against r²SCAN+rVV10": {"on_each_member's_sign": {"agree": 5, "disagree": 0}, "on_each_pair's_order": {"agree": 10, "disagree": 0}, "mean_difference": -0.153, "mean_absolute_difference_as_percent_of_the_mean_size": 13.7, "mean_absolute_difference_in_changes_between_members_as_percent_of_their_mean_size": 1.7}, "PBEsol against r²SCAN+rVV10": {"on_each_member's_sign": {"agree": 5, "disagree": 0}, "on_each_pair's_order": {"agree": 10, "disagree": 0}, "mean_difference": 0.0846, "mean_absolute_difference_as_percent_of_the_mean_size": 7.6, "mean_absolute_difference_in_changes_between_members_as_percent_of_their_mean_size": 11.3}, "LDA against r²SCAN+rVV10": {"on_each_member's_sign": {"agree": 5, "disagree": 0}, "on_each_pair's_order": {"agree": 10, "disagree": 0}, "mean_difference": -0.0752, "mean_absolute_difference_as_percent_of_the_mean_size": 6.7, "mean_absolute_difference_in_changes_between_members_as_percent_of_their_mean_size": 11.3}, "one-shot HSE06 against r²SCAN+rVV10": {"on_each_member's_sign": {"agree": 5, "disagree": 0}, "on_each_pair's_order": {"agree": 10, "disagree": 0}, "mean_difference": 0.0108, "mean_absolute_difference_as_percent_of_the_mean_size": 1.7, "mean_absolute_difference_in_changes_between_members_as_percent_of_their_mean_size": 10.1}, "HSE06 against r²SCAN+rVV10": {"on_each_member's_sign": {"agree": 5, "disagree": 0}, "on_each_pair's_order": {"agree": 10, "disagree": 0}, "mean_difference": 0.0084, "mean_absolute_difference_as_percent_of_the_mean_size": 1.6, "mean_absolute_difference_in_changes_between_members_as_percent_of_their_mean_size": 10.6}}}, {"quantity": "the film's energy over the compound's usual crystal, against free HF and H2O at 0 K, in meV per cation", "methods_and_checks": ["Single points, in VASP unless another code is named, on r²SCAN+rVV10 structures that the learned potential PET-MAD searched, at 0 K with static nuclei. One-shot HSE06 is HSE06's energy and levels on r²SCAN+rVV10's orbitals, without self-consistency. It hasn't been checked against measurements. A search with twice the effort, from another seed, found a lower form, by over 0.02 J/m², in 3 of 34 films with an ending or moved ions that keep their phase. The largest gain was 0.09 J/m², or 8% of their mean surface energy. The records give the forms so found, but a film with no such start may have missed as much."], "members": [{"member": "monoclinic (P2₁/c), (001)", "r²SCAN+rVV10": -193.5, "r²SCAN": -224.8, "PBEsol": -184.3, "LDA": -209.2, "one-shot HSE06": -197.6, "HSE06": -198.3}, {"member": "polar orthorhombic (Pca2₁), (001)", "note": "It has left its phase, as it was cut, and its middle fits the monoclinic (P2₁/c) crystal.", "r²SCAN+rVV10": -247.5, "r²SCAN": -272.4, "PBEsol": -226.7, "LDA": -284.2, "one-shot HSE06": -248.2, "HSE06": -249.3}, {"member": "polar orthorhombic (Pca2₁), (010)", "note": "It lies on another cut of the crystal than the one that breaks the fewest bonds, on which it ended higher or left its phase. Like films may lie on either cut, and a difference between them can be mainly due to that. The bare film that its change counts from lies on another cut of the crystal, so that change includes rearranging the film from one cut to the other. The bare film that its change counts from is only metastable, 0.14 J/m² over one that has left the phase, in r²SCAN+rVV10.", "r²SCAN+rVV10": -226.6, "r²SCAN": -241.3, "PBEsol": -190.7, "LDA": -235.5, "one-shot HSE06": -198.7, "HSE06": -198.6}, {"member": "polar orthorhombic (Pca2₁), (100)", "r²SCAN+rVV10": -168.2, "r²SCAN": -182.0, "PBEsol": -140.4, "LDA": -177.7, "one-shot HSE06": -140.4, "HSE06": -140.6}, {"member": "tetragonal (P4₂/nmc), (001)", "note": "A film that we count as having left this phase is 0.46 J/m² lower in r²SCAN+rVV10. Any faces with which it leaves its phase are passed over, so its faces needn't be those that it has at other thicknesses.", "r²SCAN+rVV10": -35.6, "r²SCAN": -44.6, "PBEsol": -9.1, "LDA": -73.8, "one-shot HSE06": 4.1, "HSE06": 3.2}, {"member": "tetragonal (P4₂/nmc), (110)", "note": "A film that we count as having left this phase is 0.37 J/m² lower in r²SCAN+rVV10. Any faces with which it leaves its phase are passed over, so its faces needn't be those that it has at other thicknesses. The bare film that its change counts from is only metastable, 0.70 J/m² over one that has left the phase, in r²SCAN+rVV10.", "r²SCAN+rVV10": -162.8, "r²SCAN": -175.1, "PBEsol": -131.9, "LDA": -184.8, "one-shot HSE06": -133.8, "HSE06": -134.7}], "agreement": {"margin": 3.0, "all methods": {"on_each_member's_sign": {"agree": 5, "disagree": 1}, "on_each_pair's_order": {"agree": 13, "disagree": 1, "too_close_to_tell": 1}}, "r²SCAN against r²SCAN+rVV10": {"on_each_member's_sign": {"agree": 6, "disagree": 0}, "on_each_pair's_order": {"agree": 15, "disagree": 0}, "mean_difference": -17.7, "mean_absolute_difference_as_percent_of_the_mean_size": 10.2, "mean_absolute_difference_in_changes_between_members_as_percent_of_their_mean_size": 11.8}, "PBEsol against r²SCAN+rVV10": {"on_each_member's_sign": {"agree": 6, "disagree": 0}, "on_each_pair's_order": {"agree": 15, "disagree": 0}, "mean_difference": 25.2, "mean_absolute_difference_as_percent_of_the_mean_size": 14.6, "mean_absolute_difference_in_changes_between_members_as_percent_of_their_mean_size": 12.9}, "LDA against r²SCAN+rVV10": {"on_each_member's_sign": {"agree": 6, "disagree": 0}, "on_each_pair's_order": {"agree": 14, "disagree": 1}, "mean_difference": -21.8, "mean_absolute_difference_as_percent_of_the_mean_size": 12.7, "mean_absolute_difference_in_changes_between_members_as_percent_of_their_mean_size": 18.4}, "one-shot HSE06 against r²SCAN+rVV10": {"on_each_member's_sign": {"agree": 5, "disagree": 1}, "on_each_pair's_order": {"agree": 14, "disagree": 0, "too_close_to_tell": 1}, "mean_difference": 19.9, "mean_absolute_difference_as_percent_of_the_mean_size": 12.5, "mean_absolute_difference_in_changes_between_members_as_percent_of_their_mean_size": 24.1}, "HSE06 against r²SCAN+rVV10": {"on_each_member's_sign": {"agree": 5, "disagree": 1}, "on_each_pair's_order": {"agree": 14, "disagree": 0, "too_close_to_tell": 1}, "mean_difference": 19.3, "mean_absolute_difference_as_percent_of_the_mean_size": 12.5, "mean_absolute_difference_in_changes_between_members_as_percent_of_their_mean_size": 24.1}}}, {"quantity": "the film's gap, in eV", "methods_and_checks": ["Single points, in VASP unless another code is named, on r²SCAN+rVV10 structures that the learned potential PET-MAD searched, at 0 K with static nuclei. One-shot HSE06 is HSE06's energy and levels on r²SCAN+rVV10's orbitals, without self-consistency. The crystals' ionisation energies in HSE06, one-shot or self-consistent, against 9 from photoemission on oxides and GaN: 7% off on average (our mark is 10%), and 3 are too large in size; the changes between them are 71% off (mark 50%), and 24 of 27 go the right way. This missed our marks. A search with twice the effort, from another seed, found a lower form, by over 0.02 J/m², in 3 of 34 films with an ending or moved ions that keep their phase. The largest gain was 0.09 J/m², or 8% of their mean surface energy. The records give the forms so found, but a film with no such start may have missed as much. One-shot gaps are wider than self-consistent ones by 10% in TiO2, 32% in CeO2, and within 5% of them in our other compounds that had both."], "members": [{"member": "monoclinic (P2₁/c), (001)", "r²SCAN+rVV10": 4.63, "one-shot HSE06": 5.84, "HSE06": 5.74}, {"member": "polar orthorhombic (Pca2₁), (001)", "note": "It has left its phase, as it was cut, and its middle fits the monoclinic (P2₁/c) crystal.", "r²SCAN+rVV10": 4.61, "one-shot HSE06": 5.82, "HSE06": 5.72}, {"member": "polar orthorhombic (Pca2₁), (010)", "note": "It lies on another cut of the crystal than the one that breaks the fewest bonds, on which it ended higher or left its phase. Like films may lie on either cut, and a difference between them can be mainly due to that. The bare film that its change counts from lies on another cut of the crystal, so that change includes rearranging the film from one cut to the other. The bare film that its change counts from is only metastable, 0.14 J/m² over one that has left the phase, in r²SCAN+rVV10.", "r²SCAN+rVV10": 5.04, "one-shot HSE06": 6.31, "HSE06": 6.22}, {"member": "polar orthorhombic (Pca2₁), (100)", "r²SCAN+rVV10": 5.04, "one-shot HSE06": 6.3, "HSE06": 6.21}, {"member": "tetragonal (P4₂/nmc), (001)", "note": "A film that we count as having left this phase is 0.46 J/m² lower in r²SCAN+rVV10. Any faces with which it leaves its phase are passed over, so its faces needn't be those that it has at other thicknesses.", "r²SCAN+rVV10": 4.69, "one-shot HSE06": 5.98, "HSE06": 5.8}, {"member": "tetragonal (P4₂/nmc), (110)", "note": "A film that we count as having left this phase is 0.37 J/m² lower in r²SCAN+rVV10. Any faces with which it leaves its phase are passed over, so its faces needn't be those that it has at other thicknesses. The bare film that its change counts from is only metastable, 0.70 J/m² over one that has left the phase, in r²SCAN+rVV10.", "r²SCAN+rVV10": 5.05, "one-shot HSE06": 6.3, "HSE06": 6.19}], "agreement": {"margin": 0.05, "all methods": {"on_each_member's_sign": {"agree": 6, "disagree": 0}, "on_each_pair's_order": {"agree": 11, "disagree": 0, "too_close_to_tell": 4}}, "one-shot HSE06 against r²SCAN+rVV10": {"on_each_member's_sign": {"agree": 6, "disagree": 0}, "on_each_pair's_order": {"agree": 11, "disagree": 0, "too_close_to_tell": 4}, "mean_difference": 1.25, "mean_absolute_difference_as_percent_of_the_mean_size": 25.8, "mean_absolute_difference_in_changes_between_members_as_percent_of_their_mean_size": 15.6}, "HSE06 against r²SCAN+rVV10": {"on_each_member's_sign": {"agree": 6, "disagree": 0}, "on_each_pair's_order": {"agree": 11, "disagree": 0, "too_close_to_tell": 4}, "mean_difference": 1.14, "mean_absolute_difference_as_percent_of_the_mean_size": 23.5, "mean_absolute_difference_in_changes_between_members_as_percent_of_their_mean_size": 14.8}}}, {"quantity": "the crystal's ionisation energy through the film's faces, as their mean, in eV", "methods_and_checks": ["Single points, in VASP unless another code is named, on r²SCAN+rVV10 structures that the learned potential PET-MAD searched, at 0 K with static nuclei. One-shot HSE06 is HSE06's energy and levels on r²SCAN+rVV10's orbitals, without self-consistency. The crystals' ionisation energies in HSE06, one-shot or self-consistent, against 9 from photoemission on oxides and GaN: 7% off on average (our mark is 10%), and 3 are too large in size; the changes between them are 71% off (mark 50%), and 24 of 27 go the right way. This missed our marks. A search with twice the effort, from another seed, found a lower form, by over 0.02 J/m², in 3 of 34 films with an ending or moved ions that keep their phase. The largest gain was 0.09 J/m², or 8% of their mean surface energy. The records give the forms so found, but a film with no such start may have missed as much. One-shot gaps are wider than self-consistent ones by 10% in TiO2, 32% in CeO2, and within 5% of them in our other compounds that had both."], "members": [{"member": "monoclinic (P2₁/c), (001)", "r²SCAN+rVV10": 9.48, "one-shot HSE06": 10.22, "HSE06": 10.33}, {"member": "polar orthorhombic (Pca2₁), (001)", "note": "It has left its phase, as it was cut, and its middle fits the monoclinic (P2₁/c) crystal."}, {"member": "polar orthorhombic (Pca2₁), (010)", "note": "It lies on another cut of the crystal than the one that breaks the fewest bonds, on which it ended higher or left its phase. Like films may lie on either cut, and a difference between them can be mainly due to that. The bare film that its change counts from lies on another cut of the crystal, so that change includes rearranging the film from one cut to the other. The bare film that its change counts from is only metastable, 0.14 J/m² over one that has left the phase, in r²SCAN+rVV10.", "r²SCAN+rVV10": 8.04, "one-shot HSE06": 8.79, "HSE06": 8.85}, {"member": "polar orthorhombic (Pca2₁), (100)", "r²SCAN+rVV10": 9.46, "one-shot HSE06": 10.22, "HSE06": 10.34}, {"member": "tetragonal (P4₂/nmc), (001)", "note": "A film that we count as having left this phase is 0.46 J/m² lower in r²SCAN+rVV10. Any faces with which it leaves its phase are passed over, so its faces needn't be those that it has at other thicknesses.", "r²SCAN+rVV10": 8.78, "one-shot HSE06": 9.49, "HSE06": 9.59}, {"member": "tetragonal (P4₂/nmc), (110)", "note": "A film that we count as having left this phase is 0.37 J/m² lower in r²SCAN+rVV10. Any faces with which it leaves its phase are passed over, so its faces needn't be those that it has at other thicknesses. The bare film that its change counts from is only metastable, 0.70 J/m² over one that has left the phase, in r²SCAN+rVV10.", "r²SCAN+rVV10": 8.22, "one-shot HSE06": 8.93, "HSE06": 9.01}], "agreement": {"margin": 0.05, "all methods": {"on_each_member's_sign": {"agree": 5, "disagree": 0}, "on_each_pair's_order": {"agree": 9, "disagree": 0, "too_close_to_tell": 1}}, "one-shot HSE06 against r²SCAN+rVV10": {"on_each_member's_sign": {"agree": 5, "disagree": 0}, "on_each_pair's_order": {"agree": 9, "disagree": 0, "too_close_to_tell": 1}, "mean_difference": 0.734, "mean_absolute_difference_as_percent_of_the_mean_size": 8.3, "mean_absolute_difference_in_changes_between_members_as_percent_of_their_mean_size": 3.4}, "HSE06 against r²SCAN+rVV10": {"on_each_member's_sign": {"agree": 5, "disagree": 0}, "on_each_pair's_order": {"agree": 9, "disagree": 0, "too_close_to_tell": 1}, "mean_difference": 0.828, "mean_absolute_difference_as_percent_of_the_mean_size": 9.4, "mean_absolute_difference_in_changes_between_members_as_percent_of_their_mean_size": 5.3}}}, {"quantity": "the energy of the change from the bare film, against free HF and H2O at 0 K, in eV for each (O replaced by 2 F)", "methods_and_checks": ["Single points, in VASP unless another code is named, on r²SCAN+rVV10 structures that the learned potential PET-MAD searched, at 0 K with static nuclei. One-shot HSE06 is HSE06's energy and levels on r²SCAN+rVV10's orbitals, without self-consistency. It hasn't been checked against measurements. A search with twice the effort, from another seed, found a lower form, by over 0.02 J/m², in 3 of 34 films with an ending or moved ions that keep their phase. The largest gain was 0.09 J/m², or 8% of their mean surface energy. The records give the forms so found, but a film with no such start may have missed as much."], "members": [{"member": "monoclinic (P2₁/c), (001)", "r²SCAN+rVV10": -2.452, "r²SCAN": -2.358, "PBEsol": -2.137, "LDA": -2.47, "one-shot HSE06": -2.124, "HSE06": -2.123}, {"member": "polar orthorhombic (Pca2₁), (010)", "note": "It lies on another cut of the crystal than the one that breaks the fewest bonds, on which it ended higher or left its phase. Like films may lie on either cut, and a difference between them can be mainly due to that. The bare film that its change counts from lies on another cut of the crystal, so that change includes rearranging the film from one cut to the other. The bare film that its change counts from is only metastable, 0.14 J/m² over one that has left the phase, in r²SCAN+rVV10.", "r²SCAN+rVV10": -2.999, "r²SCAN": -2.92, "PBEsol": -2.576, "LDA": -2.888, "one-shot HSE06": -2.67, "HSE06": -2.667}, {"member": "polar orthorhombic (Pca2₁), (100)", "r²SCAN+rVV10": -2.424, "r²SCAN": -2.322, "PBEsol": -2.093, "LDA": -2.415, "one-shot HSE06": -2.063, "HSE06": -2.061}, {"member": "tetragonal (P4₂/nmc), (001)", "note": "A film that we count as having left this phase is 0.46 J/m² lower in r²SCAN+rVV10. Any faces with which it leaves its phase are passed over, so its faces needn't be those that it has at other thicknesses.", "r²SCAN+rVV10": -2.063, "r²SCAN": -1.948, "PBEsol": -1.723, "LDA": -2.146, "one-shot HSE06": -1.665, "HSE06": -1.663}, {"member": "tetragonal (P4₂/nmc), (110)", "note": "A film that we count as having left this phase is 0.37 J/m² lower in r²SCAN+rVV10. Any faces with which it leaves its phase are passed over, so its faces needn't be those that it has at other thicknesses. The bare film that its change counts from is only metastable, 0.70 J/m² over one that has left the phase, in r²SCAN+rVV10.", "r²SCAN+rVV10": -2.907, "r²SCAN": -2.789, "PBEsol": -2.519, "LDA": -2.934, "one-shot HSE06": -2.534, "HSE06": -2.532}], "agreement": {"margin": 0.03, "all methods": {"on_each_member's_sign": {"agree": 5, "disagree": 0}, "on_each_pair's_order": {"agree": 8, "disagree": 1, "too_close_to_tell": 1}}, "r²SCAN against r²SCAN+rVV10": {"on_each_member's_sign": {"agree": 5, "disagree": 0}, "on_each_pair's_order": {"agree": 9, "disagree": 0, "too_close_to_tell": 1}, "mean_difference": 0.102, "mean_absolute_difference_as_percent_of_the_mean_size": 4.0, "mean_absolute_difference_in_changes_between_members_as_percent_of_their_mean_size": 4.2}, "PBEsol against r²SCAN+rVV10": {"on_each_member's_sign": {"agree": 5, "disagree": 0}, "on_each_pair's_order": {"agree": 9, "disagree": 0, "too_close_to_tell": 1}, "mean_difference": 0.359, "mean_absolute_difference_as_percent_of_the_mean_size": 14.0, "mean_absolute_difference_in_changes_between_members_as_percent_of_their_mean_size": 11.6}, "LDA against r²SCAN+rVV10": {"on_each_member's_sign": {"agree": 5, "disagree": 0}, "on_each_pair's_order": {"agree": 8, "disagree": 1, "too_close_to_tell": 1}, "mean_difference": -0.0016, "mean_absolute_difference_as_percent_of_the_mean_size": 1.9, "mean_absolute_difference_in_changes_between_members_as_percent_of_their_mean_size": 18.0}, "one-shot HSE06 against r²SCAN+rVV10": {"on_each_member's_sign": {"agree": 5, "disagree": 0}, "on_each_pair's_order": {"agree": 9, "disagree": 0, "too_close_to_tell": 1}, "mean_difference": 0.358, "mean_absolute_difference_as_percent_of_the_mean_size": 13.9, "mean_absolute_difference_in_changes_between_members_as_percent_of_their_mean_size": 7.8}, "HSE06 against r²SCAN+rVV10": {"on_each_member's_sign": {"agree": 5, "disagree": 0}, "on_each_pair's_order": {"agree": 9, "disagree": 0, "too_close_to_tell": 1}, "mean_difference": 0.36, "mean_absolute_difference_as_percent_of_the_mean_size": 14.0, "mean_absolute_difference_in_changes_between_members_as_percent_of_their_mean_size": 7.9}}}, {"quantity": "the mean surface stress, in N/m", "methods_and_checks": ["Single points, in VASP unless another code is named, on r²SCAN+rVV10 structures that the learned potential PET-MAD searched, at 0 K with static nuclei. One-shot HSE06 is HSE06's energy and levels on r²SCAN+rVV10's orbitals, without self-consistency. It hasn't been checked against measurements. A search with twice the effort, from another seed, found a lower form, by over 0.02 J/m², in 3 of 34 films with an ending or moved ions that keep their phase. The largest gain was 0.09 J/m², or 8% of their mean surface energy. The records give the forms so found, but a film with no such start may have missed as much."], "members": [{"member": "monoclinic (P2₁/c), (001)", "r²SCAN+rVV10": -0.53}, {"member": "polar orthorhombic (Pca2₁), (001)", "note": "It has left its phase, as it was cut, and its middle fits the monoclinic (P2₁/c) crystal."}, {"member": "polar orthorhombic (Pca2₁), (010)", "note": "It lies on another cut of the crystal than the one that breaks the fewest bonds, on which it ended higher or left its phase. Like films may lie on either cut, and a difference between them can be mainly due to that. The bare film that its change counts from lies on another cut of the crystal, so that change includes rearranging the film from one cut to the other. The bare film that its change counts from is only metastable, 0.14 J/m² over one that has left the phase, in r²SCAN+rVV10.", "r²SCAN+rVV10": 0.58}, {"member": "polar orthorhombic (Pca2₁), (100)", "r²SCAN+rVV10": -0.08}, {"member": "tetragonal (P4₂/nmc), (001)", "note": "A film that we count as having left this phase is 0.46 J/m² lower in r²SCAN+rVV10. Any faces with which it leaves its phase are passed over, so its faces needn't be those that it has at other thicknesses.", "r²SCAN+rVV10": -2.04}, {"member": "tetragonal (P4₂/nmc), (110)", "note": "A film that we count as having left this phase is 0.37 J/m² lower in r²SCAN+rVV10. Any faces with which it leaves its phase are passed over, so its faces needn't be those that it has at other thicknesses. The bare film that its change counts from is only metastable, 0.70 J/m² over one that has left the phase, in r²SCAN+rVV10.", "r²SCAN+rVV10": -0.84}]}, {"quantity": "the polar shift in the film's middle, as a percentage of the crystal's", "methods_and_checks": ["Single points, in VASP unless another code is named, on r²SCAN+rVV10 structures that the learned potential PET-MAD searched, at 0 K with static nuclei. One-shot HSE06 is HSE06's energy and levels on r²SCAN+rVV10's orbitals, without self-consistency. It hasn't been checked against measurements. A search with twice the effort, from another seed, found a lower form, by over 0.02 J/m², in 3 of 34 films with an ending or moved ions that keep their phase. The largest gain was 0.09 J/m², or 8% of their mean surface energy. The records give the forms so found, but a film with no such start may have missed as much."], "members": [{"member": "polar orthorhombic (Pca2₁), (001)", "note": "It has left its phase, as it was cut, and its middle fits the monoclinic (P2₁/c) crystal."}, {"member": "polar orthorhombic (Pca2₁), (010)", "note": "It lies on another cut of the crystal than the one that breaks the fewest bonds, on which it ended higher or left its phase. Like films may lie on either cut, and a difference between them can be mainly due to that. The bare film that its change counts from lies on another cut of the crystal, so that change includes rearranging the film from one cut to the other. The bare film that its change counts from is only metastable, 0.14 J/m² over one that has left the phase, in r²SCAN+rVV10.", "r²SCAN+rVV10": 99.0}, {"member": "polar orthorhombic (Pca2₁), (100)", "r²SCAN+rVV10": 101.0}]}]}